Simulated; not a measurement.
{"title": "Diffusion of Zr through ordered Ti₂CN, by Ti vacancies", "series": ["Guests in ordered Ti₂CN, on the Ti site", "Zr in conducting nitrides, on a metal's site"], "method": "Plane-wave PAW DFT in our DFT code, in a neutral periodic cell of the ideal crystal, of fixed size, at 0 K, with no zero-point energy or spin–orbit coupling. The learned potential PET-OMat-S 1.0 proposed starting structures, and gives none of the values. r²SCAN relaxed them with quicker settings: a 2×2×2 k-mesh, a smearing of 0.2 eV, coarser grids, larger cores for a host's late metals, and plane waves that fade out around 390 eV. r²SCAN's energies are single points at those structures, on a 6×6×6 mesh (interpolated from a coarser one) with that cutoff at 510 eV and a search for lower electronic and magnetic states, and are extrapolated from a smearing of 0.1 eV to none. PBEsol, RPBE and optB86b-vdW gave single points on the coarse mesh, with spin only where r²SCAN has moments and with those structures stretched to each one's own lattice, and take r²SCAN's correction for the mesh.", "search": "The potential found 27 forms and tried 103 paths between them. r²SCAN then made 15 relaxations, screened the saddles that could matter by single points, and made 15 climbing-image elastic bands, from bent starts. No saddle's vibrations were calculated. The search allows one vacancy, within 5.4 Å of the guest, and at most one host atom on a wrong site, so it leaves out clusters of vacancies. This is diffusion through the perfect lattice, while in a real film grain boundaries are often much faster.", "definitions": "The migration barrier is the highest saddle of the lowest path found on which the guest can travel without end, over the defect's lowest form. The pair has to travel as a whole, so the vacancy must also get round the guest, or leave it and come back. A binding energy is positive where the two attract. The activation energies are the highest saddle over the lone guest on its site, with and without the cost of making the vacancy, and hold at low temperature while few guests are paired. But where a vacancy costs less than the binding energy, most guests on these sites are paired in equilibrium, so the one with equilibrium vacancies counts from the pair, and equals the migration barrier. Clusters aren't allowed for. A guest that prefers another sort of site has to pay that difference too. A removed host atom joins its own pure element (hexagonal close-packed Ti; diamond; N₂ gas), so energies for different sites aren't for one equilibrium. A relaxation volume is by how much the defect would swell the crystal at a fixed shape (which the bulk modulus also assumes), and directions are on the conventional cell's three axes.", "known_errors": "Against measurements, the main method's activation energies with equilibrium vacancies, taken at a pure element's chemical potential or midway between the two and not at these records' narrower limits, were 51% off on average (2.25 eV, and at worst 101% too high, for Mo in MoSi₂) for 10 cases in TiC, ZrC, NbC, NiAl, MoSi₂, TiSi₂, CoSi₂ and TiN, and 9 were too high. That misses our mark for the values. The other functionals erred alike. The cell's size and the search's limits explain a part. The rest, which wasn't tested, is probably that real samples are off stoichiometry, and diffuse by clusters of defects or along boundaries. So diffusion in a real film may be many decades faster. The barrier wasn't checked apart from the other terms. In tests, a final mesh 1.6 times as dense moved 9 barriers by 0.01 eV on average (0.4% of their size, and 0.03 eV at most), and 21 vacancies' formation energies by 0.03 eV on average (1.4% of their size, and 0.13 eV at most). Cells of twice the size moved 14 barriers by 0.09 eV on average (3.0% of their size, and 0.39 eV at most), and 12 vacancies' formation energies by 0.07 eV on average (2.3% of their size, and 0.29 eV at most). VASP in our DFT code's place moved 7 barriers by 0.01 eV on average (0.3% of their size, and 0.02 eV at most), and 4 vacancies' formation energies by 0.01 eV on average (0.3% of their size, and 0.02 eV at most). The search can miss a lower path or form. Of 53 routes that a test searched again, twice as hard and with other potentials, 4 ended with a saddle or a resting form over 0.1 eV lower, and 2 with one that much higher, by up to 23% of the barrier. Binding energies are less sure in proportion. The denser mesh moved 7 of them by 0.03 eV on average (9% of their size, and 0.06 eV at most), and the larger cells moved 10 by 0.04 eV (10%, and 0.14 eV at most).", "host": {"name": "ordered Ti₂CN", "structure": "rock salt with C and N in the γ-LiFeO₂ order, as a model of the random alloy", "space_group": "I4_1/amd (141)", "r²SCAN lattice constants, Å": [4.272, 4.272, 8.582], "r²SCAN bulk modulus, GPa": 280, "supercell": "128 sites, at least 12.08 Å from their images", "formation energy, eV per atom": {"r²SCAN": -1.54, "PBEsol": -1.47, "RPBE": -1.24, "optB86b-vdW": -1.49}, "r²SCAN mean Bader charges, e": {"Ti": 1.83, "C": -1.9, "N": -1.76}}, "values": {"migration barrier, eV": {"r²SCAN": 4.67, "PBEsol": 4.79, "RPBE": 4.35, "optB86b-vdW": 4.67}, "vacancy's formation energy, eV": {"against pure Ti": {"r²SCAN": 5.65, "PBEsol": 6.03, "RPBE": 5.2, "optB86b-vdW": 5.8}}, "activation energy with equilibrium vacancies, eV": {"against pure Ti": {"r²SCAN": 10.17, "PBEsol": 10.68, "RPBE": 9.43, "optB86b-vdW": 10.33}}, "binding energy of the lowest pair, eV": {"r²SCAN": 0.15, "PBEsol": 0.14, "RPBE": 0.13, "optB86b-vdW": 0.14}, "activation energy at a fixed concentration of vacancies, eV": {"r²SCAN": 4.52, "PBEsol": 4.65, "RPBE": 4.22, "optB86b-vdW": 4.53}, "r²SCAN binding energy of a pair 5.22 Å apart, partly with the quicker settings, eV": 0.0, "the path's highest hop that moves the guest": {"in which": "the guest moves 2.84 Å", "its top over the lowest pair, eV": {"r²SCAN": 4.25, "PBEsol": 4.31, "RPBE": 4.02, "optB86b-vdW": 4.22}}, "directions": "That barrier is for travel along [1 0 0] or any equivalent. A vacancy that goes further than 5.4 Å from the guest wasn't tried, and might open more directions at that barrier.", "migration barrier in all three dimensions (an upper bound), eV": {"r²SCAN": 5.02, "PBEsol": 5.09, "RPBE": 4.75, "optB86b-vdW": 4.98}, "agreement": "r²SCAN, PBEsol, RPBE and optB86b-vdW put the migration barrier from 4.35 to 4.79 eV, a spread of 9% of r²SCAN's value."}, "rates": {"about": "Each is log₁₀ of a rate in s⁻¹, as ν exp(−E/kT) with that functional's energy. ν is 7.3 THz, the frequency in a sine-shaped well of the limiting hop's r²SCAN height, length and mass. That leaves out the entropy and the number of equivalent hops, which can add two or more decades, and an error of 0.1 eV is 0.75 decades at 400 °C.", "one pair's passages over the highest saddle": {"100 °C": {"r²SCAN": -50.3, "PBEsol": -51.9, "RPBE": -45.9, "optB86b-vdW": -50.2}, "400 °C": {"r²SCAN": -22.1, "PBEsol": -23.0, "RPBE": -19.7, "optB86b-vdW": -22.1}, "800 °C": {"r²SCAN": -9.1, "PBEsol": -9.7, "RPBE": -7.6, "optB86b-vdW": -9.1}}}, "the lowest form, in r²SCAN": {"form": "The guest is on a site of Ti, 0.11 Å from its centre. Empty site: Ti (2.9 Å from the guest).", "guest's nearest atoms' distances, Å": {"N": [2.16, 2.2, 2.2], "C": [2.18, 2.25, 2.27]}, "guest's Bader charge, e": 2.08, "guest's Bader volume, Å³": 10.3, "guest's moment, μB": 0.0, "relaxation volume, Å³": 4.5, "atoms around the guest (x y z from it, Å)": "N 0.00 0.18 -2.15; C 0.00 -2.17 0.18; N 2.19 0.05 0.06; N -2.19 0.05 0.06; C 0.00 2.24 0.08; C 0.00 0.05 2.27; Ti -2.13 0.02 -2.11; Ti 2.13 0.02 -2.11; Ti 2.12 -2.12 0.01; Ti -2.12 -2.12 0.01; Ti 0.00 2.24 -2.08; Ti 0.00 -2.11 2.24; Ti 2.15 2.21 0.04; Ti -2.15 2.21 0.04; Ti 2.14 0.04 2.26; Ti -2.14 0.04 2.26; Ti 0.00 2.20 2.21"}, "the highest saddle, in r²SCAN": {"on a hop in which": "an atom of Ti moves 2.97 Å", "that atom's nearest atoms' distances, Å": {"N": [1.88, 2.21], "C": [1.88, 2.18]}, "guest's nearest atoms' distances, Å": {"N": [2.18, 2.2, 2.21], "C": [2.19, 2.21, 2.23]}, "guest's Bader charge, e": 2.06, "guest's Bader volume, Å³": 10.3, "guest's moment, μB": 0.0, "relaxation volume, Å³": 11.0, "atoms around the guest (x y z from it, Å)": "N 0.07 -0.03 -2.18; C -0.04 -2.19 -0.02; N 2.20 -0.01 0.02; N -2.19 0.23 0.24; C 0.01 2.21 0.02; C 0.01 0.00 2.23; Ti -2.52 -1.08 -1.06; Ti -0.03 2.13 -2.13; Ti -0.04 -2.15 2.13; Ti 0.00 -2.18 -2.13; Ti 0.02 2.15 2.17; Ti 2.15 -2.18 -0.01; Ti 2.17 -0.02 -2.17; Ti 2.16 2.18 -0.01; Ti -2.14 2.20 -0.01; Ti 2.15 -0.01 2.22; Ti -2.13 -0.02 2.23"}, "path": {"about": "Energies here are r²SCAN's with the quicker settings, over form A, which is the lowest with the final ones. These hops can be repeated without end, and each round advances the guest by 2.14 Å along [1 0 0] on average.", "forms": {"A": {"energy, eV": 0.0, "form": "The guest is on a site of Ti, 0.11 Å from its centre. Empty site: Ti (2.9 Å from the guest)."}, "B": {"energy, eV": 0.11, "form": "The guest is on a site of Ti, 0.04 Å from its centre. Empty site: Ti (5.2 Å from the guest)."}, "C": {"energy, eV": 0.06, "form": "The guest is on a site of Ti, 0.08 Å from its centre. Empty site: Ti (2.9 Å from the guest)."}, "D": {"energy, eV": 0.03, "form": "The guest is on a site of Ti, 0.11 Å from its centre. Empty site: Ti (2.9 Å from the guest)."}}, "hops": [{"from": "A", "to": "B", "in which": "an atom of Ti moves 2.86 Å", "top, eV": 4.48}, {"from": "B", "to": "C", "in which": "an atom of Ti moves 2.88 Å", "top, eV": 4.55}, {"from": "C", "to": "D", "in which": "an atom of Ti moves 2.97 Å", "top, eV": 4.64}, {"from": "D", "to": "D", "in which": "the guest moves 2.84 Å", "top, eV": 4.2}, {"from": "D", "to": "C", "in which": "an atom of Ti moves 2.97 Å", "top, eV": 4.64}, {"from": "C", "to": "B", "in which": "an atom of Ti moves 2.88 Å", "top, eV": 4.55}, {"from": "B", "to": "A", "in which": "an atom of Ti moves 2.86 Å", "top, eV": 4.48}]}, "run_times": ["r²SCAN relaxation of the perfect supercell, in our DFT code (128 atoms): 63 s on 16 vCPUs (AMD EPYC).", "r²SCAN single points at the full cutoff, on the fine mesh with a search for lower electronic states, and on the coarse mesh, in our DFT code, 2 runs (127 to 128 atoms): 909 to 1,407 s each on 16 vCPUs (AMD EPYC).", "single points in PBEsol, RPBE, optB86b-vdW, in our DFT code, 2 runs (127 to 128 atoms): 143 to 156 s each on 8 vCPUs (AMD EPYC).", "relaxations of a reference crystal or molecule in each functional, in our DFT code, 10 runs (2 to 8 atoms): 5 to 119 s each on 8 vCPUs (AMD EPYC).", "a search for forms and paths with the learned potential PET-OMat-S 1.0, which only proposes structures (127 atoms): 1,411 s on 8 vCPUs (AMD EPYC).", "a stretch of the search for the lowest path, which is many r²SCAN relaxations and elastic bands, in our DFT code (127 atoms): 329 s on one H100.", "r²SCAN single points at the full cutoff, on the fine mesh with a search for lower electronic states, and on the coarse mesh, in our DFT code, 11 runs (127 to 128 atoms): 37 to 50 s each on one H100.", "single points in PBEsol, RPBE, optB86b-vdW, in our DFT code, 2 runs (127 to 128 atoms): 12 to 57 s each on one H100.", "a search for single sites' forms with the learned potential PET-OMat-S 1.0, which only proposes structures, 2 runs (127 to 128 atoms): 66 to 212 s each on 4 vCPUs (AMD EPYC, Intel Xeon).", "r²SCAN relaxations of one site, in our DFT code, 2 runs (127 to 128 atoms): 89 to 420 s each on 8 vCPUs (AMD EPYC, Intel Xeon 6975P-C)."]}